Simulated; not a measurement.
{"formula": "Pd3PtGe4", "space_group": "Pm", "property": "optical response and colour of a metal", "method": {"name": "r²SCAN", "program": "dft", "known_error": "In our tests on 21 metals, its reflectance near 633 nm missed the measured one by 4 percentage points in the median, but by 19 to 28 in copper, TiN and AuAl₂, and in an earlier test by 38 in VN."}, "notes": ["The spectrum is that of independent particles, without local fields or spin–orbit coupling. The free electrons' damping isn't calculated, but taken as 0.1 eV. The transitions between bands are smeared by 0.1 eV, and their lifetimes, which would smooth peaks and dips, are left out.", "A reflectance is a flat surface's at normal incidence, and the colour is that of its mirror reflection in daylight. They and ε are means over polarisations. The film is free-standing and has that mean ε, and the sunlight is AM1.5G. The sphere is far smaller than the wavelength, and a value for a range is a mean over photon energy.", "The lowest plasmon is taken as the first energy at which ε₁ rises through zero with an ε₂ under 2, or under 5 if that zero is sharp. The strongest peak of energy loss can lie far higher. Over 8 eV ε₁ often grazes zero, so the plasmon can be many eV wide, and another zero could have counted. Its energy hasn't been tested against measurement."], "structure": {"cell": {"a": 5.769, "b": 3.61, "c": 6.231, "beta": 90.03}, "sites": [["Pd", "1a", 0, 0, 0], ["Pd", "1a", 0.4996, 0, 0.8881], ["Pd", "1b", 0.0047, 0.5, 0.383], ["Pt", "1b", 0.5034, 0.5, 0.501], ["Ge", "1a", 0.3173, 0, 0.2745], ["Ge", "1a", 0.812, 0, 0.6114], ["Ge", "1b", 0.1884, 0.5, 0.7729], ["Ge", "1b", 0.6891, 0.5, 0.1126]], "relaxed_in": "r²SCAN", "starting_structure": "a calculated one from the Open Quantum Materials Database"}, "values": {"unscreened_plasma_energy_of_free_electrons_eV": 4.86, "least_unscreened_plasma_energy_over_polarisations_eV": 4.36, "polarisation_of_plasmon_and_onset": "in the direction in which the crystal conducts best", "lowest_plasmon_eV": 17.88, "interband_onset_eV": null, "reflectance_percent": {"450 nm": 53, "550 nm": 55, "633 nm": 53, "650 nm": 53}, "permittivity_at_633_nm": {"ε1": 3.4, "ε2": 22}, "interband_ε2": {"0.5 eV": 46, "0.75 eV": 37, "1 eV": 26, "1.25 eV": 23, "1.5 eV": 23, "2 eV": 22, "3 eV": 15, "5 eV": 9.7}, "colour_CIELAB": {"L*": 79, "a*": -2, "b*": 2, "C*": 2}, "sunlight_absorbed_by_an_opaque_piece_percent": 42, "daylight_through_a_10_nm_film_percent": 20, "width_of_hyperbolic_range_eV": 0.0, "absorption_of_a_small_sphere_in_water_um2_per_um3": {"400 to 700 nm": 14, "700 to 1350 nm": 5.7}, "mean_interband_ε2_from_800_to_2500_nm": 30}, "ground_state": {"method": "r²SCAN", "program": "dft", "energy_above_hull_meV_per_atom": 0, "magnetic_order": "none"}, "notes_on_the_results": {"notes": ["The free electrons' plasma energy is 4.86 eV (5.1 along b, 5.0 along a and 4.4 along c). The plasmon is given for light polarised in the direction in which the crystal conducts best. That polarisation's ε₁ first rises through zero at 1.89 eV, but with an ε₂ of 24 that is too damped to count as a plasmon. The lowest zero that is sharp, or has little loss, is the plasmon at 17.88 eV.", "For light polarised in the direction in which the crystal conducts best, the ε₂ of the transitions between bands is already over 1 at 0.3 eV, the lowest energy that is looked at, so no onset is given. A clear window, in which it stays under 1 just above the plasmon, is looked for only where the plasmon lies under 5 eV.", "At 633 nm, depending on the polarisation, the reflectance runs from 50 to 57%, a contrast of 7 points.", "The absorption of a small sphere of it in water has no strong, clear peak between 0.5 and 5 eV, but rises to 52 μm² per μm³ by 5 eV. The sphere's plasmon needs ε₁ near −3.5 and a small ε₂.", "From 3.17 eV to 4.54 eV, ε₁ is negative for one polarisation and positive for another, and that is the widest of several such stretches. But to count as hyperbolic it has to be larger in size than ε₂ in both, and no such range is 0.05 eV wide. Within that stretch it comes nearest at 3.68 eV, where ε is −2.5 + 9.4i along b and 2.4 + 11i along c."]}, "run_times": {"this_property": ["r²SCAN single point with independent-particle optics (8 atoms, 450 k-points, 225-point k-mesh for the optics, 126 bands, k·p interpolation between the k-points): 2.1 min on 4 vCPUs (AMD EPYC)."]}}